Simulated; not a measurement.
{"formula": "MgAu5Ge", "space_group": "P4/mmm", "property": "electric field gradients and quadrupole couplings", "method": {"name": "r²SCAN", "program": "dft", "known_error": "These runs use's own PAW data, which differ from the ground state's."}, "notes": ["The gradients are for atoms at rest. Vzz is the tensor's principal value of largest size. A coupling is the size of eQVzz/h, for the isotope's tabulated quadrupole moment Q (Stone, IAEA, INDC(NDS)-0833, 2021). A site's number counts its element's sites in the structure's order.", "Spin–orbit coupling is left out, which can move the gradients at and beside Au. In our tests it moved some heavy elements' by next to nothing, and Bi's in Bi₂Se₃ by over half."], "caution": "Some of these results are doubtful; see the notes after them.", "structure": {"cell": {"a": 4.224, "c": 7.177}, "sites": [["Mg", "1a", 0, 0, 0], ["Au", "1c", 0.5, 0.5, 0], ["Au", "4i", 0, 0.5, 0.2768], ["Ge", "1b", 0, 0, 0.5]], "relaxed_in": "r²SCAN", "starting_structure": "a calculated one from the Alexandria database"}, "values": {"sites": {"Mg": {"Vzz_1e21_V_per_m2": 0.18, "asymmetry": 0.0, "isotope": "25Mg", "quadrupole_coupling_size_MHz": 0.877, "highest_NQR_line_MHz": 0.263}, "Au1": {"Vzz_1e21_V_per_m2": -7.93, "asymmetry": 0.0, "Vzz_axis": "along c", "isotope": "197Au", "quadrupole_coupling_size_MHz": 105, "highest_NQR_line_MHz": 52.4}, "Au2": {"Vzz_1e21_V_per_m2": 5.8, "asymmetry": 0.83, "Vzz_axis": "along c", "isotope": "197Au", "quadrupole_coupling_size_MHz": 76.7, "highest_NQR_line_MHz": 42.6}, "Ge": {"Vzz_1e21_V_per_m2": 3.26, "asymmetry": 0.0, "isotope": "73Ge", "quadrupole_coupling_size_MHz": 15.5, "highest_NQR_line_MHz": 2.58}}}, "ground_state": {"method": "r²SCAN", "program": "dft", "energy_above_hull_meV_per_atom": 101, "magnetic_order": "none"}, "notes_on_the_results": {"notes": ["At Au1, a coarser mesh of k-points changes the gradient by 7%.", "At Au2, a coarser mesh of k-points changes the gradient by 11%.", "By Löwdin's projections in the DFT code, Au1's d orbitals hold 9.79 electrons, and dxy + dx²−y² − (dxz + dyz)/2 − dz² is +0.01, with z along the axis of Vzz; Au2's d orbitals hold 9.73 electrons, and dxy + dx²−y² − (dxz + dyz)/2 − dz² is +0.01, with z along the axis of Vzz. These counts move charge from anions to cations, so they compare only between sites with like neighbours, and to about 0.03 electron. A positive imbalance makes Vzz more positive, but uneven p orbitals, which aren't counted, often outweigh it.", "The gradient at Au1 and Au2 is less sure than the known error says. Those of linear gold(I) were 11 to 38% too small, and those of square-planar gold(III) up to 1.9 mm/s off, most of all where the measured one is near zero.", "At Mg and Ge, a coarser mesh of k-points may change the gradient by up to a quarter, or by 0.04 × 10²¹ V/m² where it is small.", "Where the asymmetry is near 1, Vzz's sign and axis say little."]}, "run_times": {"this_property": ["r²SCAN single point with electric field gradients (7 atoms, 3,072 k-points): 1.8 min on 4 vCPUs (Intel Xeon).", "r²SCAN single point with electric field gradients on a coarser k-mesh as a check (7 atoms, 1,440 k-points): 42 s on 4 vCPUs (Intel Xeon).", "r²SCAN single point (7 atoms, 720 k-points): 29 s on 4 vCPUs (Intel Xeon).", "Together these used 12 vCPU-minutes."]}}